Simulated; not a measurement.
{"material": "amorphous In₇₉Sn₁₅Zn₆ oxide", "family": "amorphous oxide semiconductors", "design": {"base": "In", "second": "Sn", "second_percent": 15, "third": "Zn", "third_percent": 6, "fourth": null, "fourth_percent": 0}, "nominal_atomic_percent": {"In": 31.04, "O": 60.71, "Sn": 5.89, "Zn": 2.36}, "method": "One cell of this glass, which learned potentials quenched from the melt and DFT then relaxed. One cell's values scatter about the glass's. Springs kept the hot anions from pairing. So fast a quench leaves more disorder than a real glass has, and the composition may really crystallise or unmix. VASP then calculated the cells in r²SCAN+rVV10 at one k-point, without spin. A cell counts as relaxed if no force is over 0.15 eV/Å. A learned potential proposes how the ions follow a strain or a field, and directions in which it slides are pinned. That can leave one cell's modulus a fifth too high. The moduli are Voigt's averages, an upper bound. Neighbours are counted within 1.32 times the cation's usual distance to its three nearest anions, and their means are over the cations. The mean bond length averages each kind of bond's median. The formation energy is from the elements' crystals and molecules, whose runs had their own cutoff and k-meshes, with no correction. The electrons' responses are plain r²SCAN's. The spectrum is of independent electrons on a finer mesh, with the empty bands raised by HSE06's shift. Tauc's line is fitted where α is 30,000 to 200,000 per cm, and no gap is given where it ends well below the cells' lowest transitions. The index is at 633 nm, from ε∞ in a finite field, with that spectrum's dispersion.", "check_against_measurements": {"summary": "Against measurements on dense films and bulk glasses of oxides and oxynitrides, this method's mean error, and its root-mean-square error in a change, were: density 1% low and 5% (45 cases); Young's modulus 18% low and 21% (29 cases); index 1% high and 3% (34 cases); dielectric constant κ 3% low and 37% (76 cases); Tauc gap 13% low and 23% (31 cases, and 1 with no value). Over amorphous materials of all sorts, they were 1% high and 2% for 50 bond lengths, and 1% high and 13% for 53 coordination numbers. No formation energy or thermal conductivity was compared.", "properties": {"density": {"bar": "met", "least_change_taken_as_resolved": "12%"}, "Young's modulus": {"bar": "missed, with an error in a change of 21% (23% among films), against a bar of 11% and 64% for predicting no change", "least_change_taken_as_resolved": "26%"}, "refractive index": {"bar": "missed, with an error in a change of 4.1% among films, against a bar of 3.5% and 19% for predicting no change", "least_change_taken_as_resolved": "7%"}, "dielectric constant κ": {"bar": "missed, with an error in a change of 37% (45% among films), against a bar of 15% and 90% for predicting no change", "least_change_taken_as_resolved": "57%"}, "mean bond length": {"bar": "missed, with an error in a change of 2.7% among films, against a bar of 2% and 22% for predicting no change", "least_change_taken_as_resolved": "4%"}, "mean coordination number": {"bar": "missed, with an error in a change of 13% (15% among films), against a bar of 10% and 69% for predicting no change", "least_change_taken_as_resolved": "17%"}}}, "atoms_in_the_cell": {"In": 32, "O": 62, "Sn": 6, "Zn": 2}, "density_g_per_cm3": 6.866, "youngs_modulus_gpa": 112.547, "mean_coordination": 5.725, "mean_bond_length_angstrom": 2.149, "formation_energy_ev_per_atom": -1.768, "bulk_modulus_gpa": 112.108, "shear_modulus_gpa": 42.226, "failures": [], "structure_from_the_learned_potential": {"cubic_cell_side_angstrom": 11.029, "positions_angstrom": {"In": [[7.93, 6.331, 2.024], [1.221, 6.188, 10.126], [0.17, 0.527, 0.913], [0.277, 5.982, 4.737], [2.265, 0.936, 6.083], [2.842, 4.898, 7.272], [5.91, 10.126, 9.839], [2.536, 6.451, 2.166], [9.063, 7.958, 10.276], [5.435, 6.423, 4.74], [4.542, 5.673, 10.052], [6.996, 7.776, 7.725], [4.78, 1.1, 3.214], [2.398, 3.588, 3.739], [3.701, 8.316, 8.357], [7.99, 1.487, 3.62], [0.143, 3.035, 9.022], [8.501, 9.96, 1.77], [0.718, 8.451, 7.27], [9.131, 10.755, 6.848], [5.497, 9.104, 2.81], [8.566, 8.005, 4.768], [0.002, 0.003, 3.963], [10.398, 3.865, 1.87], [10.703, 2.739, 5.567], [9.965, 5.712, 7.79], [0.101, 8.363, 2.24], [8.232, 4.781, 4.895], [7.701, 4.992, 10.352], [5.71, 10.409, 5.893], [2.777, 8.91, 4.675], [2.173, 3.321, 0.405]], "O": [[7.002, 10.575, 3.117], [4.947, 0.987, 10.148], [9.597, 0.696, 2.383], [2.598, 7.824, 6.483], [2.858, 5.361, 0.372], [6.261, 1.286, 4.976], [1.541, 7.798, 0.741], [3.842, 10.974, 4.867], [6.323, 2.285, 2.168], [9.347, 7.841, 1.404], [9.201, 3.768, 8.656], [4.29, 8.935, 10.52], [9.493, 0.93, 5.217], [1.189, 10.143, 5.501], [8.248, 0.87, 8.277], [1.189, 10.194, 2.348], [0.776, 2.353, 1.668], [7.346, 11.017, 0.169], [4.93, 8.524, 4.86], [4.153, 4.004, 8.862], [10.012, 4.628, 5.979], [8.204, 6.297, 8.677], [1.706, 4.608, 5.445], [3.384, 2.655, 6.72], [6.914, 3.117, 9.968], [2.128, 2.281, 9.646], [7.298, 6.649, 5.853], [5.368, 9.57, 7.765], [10.711, 1.137, 9.913], [9.925, 9.942, 0.146], [0.977, 4.942, 2.809], [0.504, 1.781, 7.248], [5.714, 1.868, 7.593], [7.374, 6.935, 0.078], [7.691, 9.424, 6.144], [8.651, 4.577, 1.148], [1.935, 10.935, 10.935], [7.814, 9.215, 9.127], [5.364, 6.993, 8.671], [0.316, 4.35, 10.867], [1.836, 9.106, 8.909], [9.359, 6.244, 3.758], [2.94, 0.329, 7.989], [1.351, 7.511, 3.733], [9.287, 3.217, 3.765], [3.547, 2.938, 1.913], [7.26, 3.553, 6.328], [6.933, 7.704, 3.221], [4.022, 5.495, 3.257], [9.763, 9.306, 3.654], [0.859, 4.844, 8.196], [1.242, 1.853, 4.42], [4.704, 5.022, 6.13], [3.564, 8.323, 2.454], [10.347, 7.319, 6.218], [6.643, 4.977, 3.518], [5.723, 4.95, 0.616], [4.42, 10.667, 1.815], [10.714, 7.236, 9.186], [4.437, 2.98, 4.15], [2.861, 6.419, 8.872], [10.651, 10.105, 8.007]], "Sn": [[1.216, 0.015, 9.028], [5.284, 3.052, 5.971], [5.239, 4.077, 2.33], [2.929, 9.522, 0.875], [3.959, 2.004, 8.731], [7.551, 2.688, 8.151]], "Zn": [[6.373, 1.73, 0.258], [8.919, 0.004, 9.885]]}}, "structure_relaxed_by_dft": {"cubic_cell_side_angstrom": 11.004, "positions_angstrom": {"In": [[7.901, 6.311, 2.014], [1.218, 6.182, 10.11], [0.175, 0.534, 0.921], [0.282, 5.973, 4.724], [2.265, 0.925, 6.071], [2.837, 4.907, 7.253], [5.903, 10.103, 9.816], [2.528, 6.436, 2.164], [9.037, 7.932, 10.249], [5.411, 6.413, 4.739], [4.531, 5.681, 10.034], [6.985, 7.759, 7.696], [4.768, 1.096, 3.194], [2.381, 3.561, 3.732], [3.692, 8.303, 8.327], [7.969, 1.496, 3.616], [0.143, 3.032, 9.009], [8.473, 9.941, 1.773], [0.705, 8.429, 7.27], [9.112, 10.718, 6.836], [5.483, 9.083, 2.796], [8.554, 7.99, 4.752], [10.998, 0.004, 3.958], [10.371, 3.854, 1.864], [10.67, 2.728, 5.573], [9.944, 5.7, 7.767], [0.097, 8.348, 2.212], [8.214, 4.774, 4.881], [7.656, 4.987, 10.324], [5.7, 10.395, 5.882], [2.761, 8.889, 4.664], [2.176, 3.314, 0.404]], "O": [[6.971, 10.566, 3.117], [4.938, 0.981, 10.133], [9.568, 0.711, 2.375], [2.582, 7.785, 6.46], [2.861, 5.346, 0.381], [6.246, 1.288, 4.97], [1.545, 7.782, 0.722], [3.824, 10.947, 4.845], [6.32, 2.286, 2.169], [9.345, 7.77, 1.378], [9.188, 3.748, 8.601], [4.292, 8.893, 10.501], [9.461, 0.932, 5.214], [1.171, 10.112, 5.505], [8.217, 0.854, 8.258], [1.202, 10.17, 2.356], [0.791, 2.353, 1.681], [7.338, 10.979, 0.171], [4.921, 8.509, 4.851], [4.138, 3.998, 8.859], [9.998, 4.622, 5.96], [8.19, 6.286, 8.666], [1.713, 4.605, 5.43], [3.371, 2.651, 6.706], [6.899, 3.103, 9.942], [2.121, 2.271, 9.623], [7.284, 6.627, 5.836], [5.355, 9.561, 7.75], [10.678, 1.141, 9.907], [9.928, 9.902, 0.173], [0.977, 4.931, 2.801], [0.5, 1.755, 7.245], [5.701, 1.857, 7.579], [7.323, 6.933, 0.077], [7.669, 9.399, 6.121], [8.631, 4.562, 1.126], [1.935, 10.921, 10.912], [7.805, 9.2, 9.096], [5.354, 6.965, 8.622], [0.312, 4.344, 10.845], [1.835, 9.093, 8.893], [9.343, 6.229, 3.74], [2.946, 0.321, 7.975], [1.342, 7.501, 3.718], [9.267, 3.216, 3.756], [3.552, 2.911, 1.905], [7.244, 3.547, 6.31], [6.936, 7.709, 3.204], [4.013, 5.486, 3.256], [9.73, 9.293, 3.622], [0.861, 4.834, 8.176], [1.228, 1.845, 4.42], [4.701, 5.012, 6.129], [3.559, 8.299, 2.451], [10.306, 7.317, 6.196], [6.627, 4.976, 3.508], [5.708, 4.932, 0.615], [4.409, 10.645, 1.795], [10.695, 7.229, 9.148], [4.424, 2.976, 4.141], [2.851, 6.418, 8.857], [10.607, 10.074, 8.027]], "Sn": [[1.212, 0.026, 9.006], [5.268, 3.045, 5.959], [5.225, 4.07, 2.33], [2.926, 9.501, 0.865], [3.953, 2.0, 8.717], [7.538, 2.673, 8.126]], "Zn": [[6.366, 1.725, 0.267], [8.922, 10.983, 9.855]]}}, "run_times": ["melt and quench on the learned potential PET-MAD-S 1.6 (with VASP's single points, to correct its pressure), 6 runs (99 to 102 atoms): 2,538 to 5,946 s each on 16 vCPUs (AMD EPYC, Intel Xeon).", "r²SCAN+rVV10 relaxation in VASP, 6 runs (99 to 102 atoms): 715 to 3,729 s each on 16 vCPUs (AMD EPYC, Intel Xeon).", "r²SCAN response to a field in VASP, 4 runs (99 to 102 atoms): 1,841 to 3,834 s each on 16 vCPUs (AMD EPYC, Intel Xeon).", "r²SCAN+rVV10 force constants in VASP, 4 runs (99 to 102 atoms): 1,048 to 2,434 s each on 16 vCPUs (AMD EPYC, Intel Xeon).", "r²SCAN+rVV10 elastic constants in VASP, 6 runs (99 to 102 atoms): 1,157 to 3,716 s each on 16 vCPUs (AMD EPYC, Intel Xeon).", "HSE06 levels in VASP, 4 runs (99 to 102 atoms): 138 to 484 s each on 16 vCPUs (AMD EPYC).", "r²SCAN optical spectrum in VASP, 4 runs (99 to 102 atoms): 1,473 to 2,364 s each on 16 vCPUs (AMD EPYC, Intel Xeon)."]}